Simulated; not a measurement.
{"reaction": "[Ru(C₂H₄NO₂)₂(H₂O)₂]⁺ + C₂H₄NO₂⁻ ⇌ [Ru(C₂H₄NO₂)₃] + 2 H₂O", "what": "Binding of C₂H₄NO₂⁻, to give Ru(III) with 3 × glycinate, at a net charge of 0", "ligand": {"name": "glycinate", "as_a_neutral_molecule": "C₂H₅NO₂", "SMILES_without_its_movable_protons,_and_with_its_donors_numbered": "[NH2:1]CC([O-:2])=[O:3]"}, "about": "An equilibrium in water at 25 °C and infinite dilution, of the sort that decides what wet etches, cleans and polishes dissolve and keep in solution. A complex here has one central atom, and is given in its lowest form found, with whatever number of bound waters that has. Ions and ligands are crossed to fill series, so many of these species would really precipitate, polymerise or react further, or form too slowly to be seen, and none of that is considered.", "series": ["Binding of C₂H₄NO₂⁻, to give M(III) with 3 × glycinate, at a net charge of 0", "Binding of L, with a charge of −1, to give Ru(III) with 3 × L, at a net charge of 0", "Binding of C₂H₄NO₂⁻, to give Ru(III) with n × glycinate, at a net charge of +3 − n"], "method": {"solvent": "There are two models of the water, both inside a continuum. The fuller one gives each solute 12 explicit outer waters, beyond any that are bound to its centre. The other has no outer waters. The continuum has no hydrogen bonds, and hydrates small or highly charged ions too weakly, so without outer waters a reaction that neutralises charge is often too favourable by many powers of ten.", "structures": "The learned potential OrbMol-v2, with a cheap continuum and corrections from DFT, searched the number of bound waters, the donors, the protons' places, the shape and the conformation. The lowest forms were then relaxed in B3LYP-D4 by PySCF, in C-PCM water with SMD's radii, with def2-SVP on H to F, def2-TZVP on heavier atoms (less the main groups' f functions), and diffuse functions on N, chalcogens and halogens. They were ranked by their free energy in ωB97M-V, the main method, less 8 kJ/mol for each bound water, which is our estimate of its gain from outer waters. The lowest was given outer waters, as were any close second and any likely form with one or two more bound waters, which may last only among outer ones. The lowest of those was then taken, by that method and the potential's vibrations, or by DFT's own where those were in doubt. It's used in every method. The model with no outer waters uses the form from which that cluster was begun, which needn't be its own lowest. Except under its clusters, a species is described below as it is with no outer waters.", "outer_waters": "The learned potential searched about 250 arrangements of the outer waters on that form, and B3LYP-D4 relaxed the whole of the likeliest cluster in which the solute keeps its protons and ligands. Its vibrations are from one-sided differences of DFT's forces, less the potential's estimate of their anharmonic error. A solute X has the chemical potential of X(H₂O)₁₂, less that of (H₂O)₁₂ at a twelfth of the liquid's concentration. One minimum so stands for the liquid's many arrangements. Bound waters may come off as it relaxes, which leaves more than 12 outer ones, and those further ones are subtracted at water's own chemical potential. The solute's conformation isn't searched again among the waters, so it may keep an inner hydrogen bond that they would really open. A free ligand, or an ion with only water's ligands, usually has the mean of two or three independent searches. Any CCSD(T) value with outer waters is ωB97M-V's, plus what CCSD(T) changes in the reaction without them, in which each proton is for this counted as H₃O⁺ less H₂O. There is none if a species has another form among the waters.", "free_energies": "All methods share the terms for nuclear motion: a rigid rotor with B3LYP-D4's unscaled harmonic vibrations, from differences of its forces, with Grimme's free-rotor entropy for modes under about 100 cm⁻¹. Small imaginary wavenumbers, which waters' nearly free turns often give, count as real. The terms include the spin's multiplicity and the symmetry number, which for a complex and its clusters is that of its donors on the nearest ideal polyhedron, halved if it's chiral and its ligand isn't. A linear complex has the whole molecule's, if that is larger. Other forms, conformers and orbital degeneracy aren't counted. Solutes are at 1 mol/L, and water is the pure liquid.", "energies": "Final energies are single points by PySCF, in the def2-TZVPD basis with density fitting, in SMD's continuum of water at 25 °C, with SMD18's radii for Br and I and at least 2 Å for each metal. Elements past Kr have def2's scalar-relativistic core potentials, and there is no other relativity, no spin–orbit coupling and no counterpoise correction. The second continuum is C-PCM, with 1.2 times the van der Waals radii (1.32 Å for H, and at least 2.4 Å for metals) and no surface tensions. The values in a vacuum are on the same structures. There most ions with two or more negative charges don't bind their last electrons, which only the basis holds in. Open shells are unrestricted. Several fillings of the centre's open shell were tried where its levels lie close.", "water": "With outer waters, a water molecule's chemical potential is the step from (H₂O)₁₂ to (H₂O)₁₃, by the means of about 16 searches of each. Without them, it's that of one molecule in the continuum, at 55.34 mol/L.", "properties": "Charges, spins and Wiberg's bond orders are of ωB97M-V's orbitals in SMD, in intrinsic atomic orbitals that are built on the free atoms' Hartree–Fock orbitals. The frontier levels are that calculation's too, where the lowest empty one is often a diffuse state, and the dipole is about the centre of mass.", "tests": "Of 464 species that were searched again with twice the starts, 13 came out over 14 kJ/mol lower with outer waters, which is 2.5 powers of ten in a constant, and 13 as much higher. The largest fall was 25 kJ/mol. Of 925 searches of outer waters on ions that had several, 1 ended over 25 kJ/mol above their middle one, or the lower of two. Such a stray is left out, but wouldn't be noticed in a complex with a ligand, which nearly always has only one. In 189 reactions with no outer waters, ωB97M-V/def2-QZVPPD was 2.9 kJ/mol from the main method on average (4.2% of their free energies' mean size). In 189 reactions with no outer waters, ωB97M-V by Psi4 was 0.9 kJ/mol from the main method on average (1.3% of their free energies' mean size).", "runs": "The runs below include those on rival forms, whose warnings needn't apply to the forms that are used."}, "results": [{"model": "with 12 outer waters", "equation": "[Ru(C₂H₄NO₂)₂(H₂O)₂]⁺ + C₂H₄NO₂⁻ ⇌ [Ru(C₂H₄NO₂)₃] + 2 H₂O", "known_error": "Against 553 binding constants that were measured, or follow from measured constants, ωB97M-V's values with 12 outer waters were 2.5 powers of ten off on average (50% of their mean size), with a mean error of +1.8. The other methods' average misses were: PBE0-D3(BJ) 3.3, r²SCAN-D4 2.9, CCSD(T) 2.5 (on 131). Between like-charged cases that differ only in the ion or the ligand, the 2741 changes were off by 67% of their measured mean size, and 92% of the 1754 of a power of ten or more had the right sign. Within one oxidation state, the 2708 changes were off by 67% of their measured mean size, and 92% of the 1736 of a power of ten or more had the right sign. The check of ωB97M-V, whose marks were 2 powers of ten, 50% and 85%, was missed. For the 172 with a ligand that we class, like this one, as binding by two donors, the mean error was +2.3, with a standard deviation of 1.8. For the 47 with this case's charges, the mean error was +0.0, with a standard deviation of 2.1. For the 20 with this ligand, the mean error was +0.5, with a standard deviation of 1.9. Too few have this ion to give an error for those.", "scatter": "Independent searches of one solute's outer waters scatter by about 6 kJ/mol, which here is a standard deviation of about 1.5 in the value.", "log₁₀ K of binding": {"ωB97M-V": 9.2, "PBE0-D3(BJ)": 9.2, "r²SCAN-D4": 8.0}, "agreement": "The 3 methods agree in sign, and span 1.2, or 13% of ωB97M-V's value. They share the structures and the model of the water, whose errors aren't in that spread."}, {"model": "with no outer waters", "equation": "[Ru(C₂H₄NO₂)₂(H₂O)₂]⁺ + C₂H₄NO₂⁻ ⇌ [Ru(C₂H₄NO₂)₃] + 2 H₂O", "known_error": "Against 553 binding constants that were measured, or follow from measured constants, ωB97M-V's values with no outer waters were 9.3 powers of ten off on average (185% of their mean size), with a mean error of +9.3. The other methods' average misses were: PBE0-D3(BJ) 10.0, r²SCAN-D4 10.1, LC-ωPBE-D3(BJ) 10.4, CCSD(T) 9.1 (on 188). Between like-charged cases that differ only in the ion or the ligand, the 2741 changes were off by 121% of their measured mean size, and 93% of the 1754 of a power of ten or more had the right sign. Within one oxidation state, the 2708 changes were off by 120% of their measured mean size, and 93% of the 1736 of a power of ten or more had the right sign. The check of ωB97M-V, whose marks were 2 powers of ten, 50% and 85%, was missed. For the 172 with a ligand that we class, like this one, as binding by two donors, the mean error was +9.8, with a standard deviation of 4.6. For the 47 with this case's charges, the mean error was +7.4, with a standard deviation of 4.2. For the 20 with this ligand, the mean error was +7.0, with a standard deviation of 3.0. Too few have this ion to give an error for those.", "log₁₀ K of binding": {"ωB97M-V": 19.2, "PBE0-D3(BJ)": 20.3, "r²SCAN-D4": 19.9, "LC-ωPBE-D3(BJ)": 20.6}, "agreement": "The 4 methods agree in sign, and span 1.4, or 7% of ωB97M-V's value. They share the structures and the model of the water, whose errors aren't in that spread.", "in_another_continuum": {"ωB97M-V in C-PCM": 23.8}}], "free_energy's_parts_kJ_per_mol": {"ωB97M-V energy in a vacuum": -608.1, "ωB97M-V SMD solvation": 507.0, "B3LYP-D4 nuclear motion, with spin and symmetry": -8.5, "total with no outer waters": -109.6, "ωB97M-V change to the model with outer waters": 56.8, "total with 12 outer waters": -52.8}, "species": [{"species": "[Ru(C₂H₄NO₂)₂(H₂O)₂]⁺", "spin": "doublet", "spins_tried": ["doublet"], "ωB97M-V_⟨S²⟩": 0.753, "coordination_number": 6, "shape": "octahedral", "opposite_each_other": ["H₂O and carboxyl O of C₂H₄NO₂", "H₂O and carboxyl O of C₂H₄NO₂", "amine N of C₂H₄NO₂ and amine N of C₂H₄NO₂"], "bonds_to_the_centre": [{"donor": "carboxyl O of C₂H₄NO₂", "B3LYP-D4_lengths_Å": [1.982, 1.983], "ωB97M-V_bond_orders": [0.52, 0.52]}, {"donor": "amine N of C₂H₄NO₂", "B3LYP-D4_lengths_Å": [2.111, 2.112], "ωB97M-V_bond_orders": [0.39, 0.39]}, {"donor": "H₂O", "B3LYP-D4_lengths_Å": [2.098, 2.098], "ωB97M-V_bond_orders": [0.31, 0.31]}], "ωB97M-V_charges_e": {"Ru": 1.28, "C₂H₄NO₂, on average": -0.35, "H₂O, on average": 0.21}, "ωB97M-V_spin_on_the_centre": 0.91, "most_positive_proton": {"on": "O", "ωB97M-V_charge_e": 0.449, "B3LYP-D4_bond_length_Å": 0.972}, "ωB97M-V_levels_eV": {"highest filled": -9.604, "lowest empty": -0.905}, "ωB97M-V_dipole_D": 24.28, "ωB97M-V_SMD_solvation_energy_kJ_per_mol": -483.5, "B3LYP-D4_zero_point_energy_kJ_per_mol": 510.6, "symmetry_number": 1.0, "searched": {"relaxations by the learned potential": 1056, "constitutions ranked by DFT": 96, "forms that DFT began to relax": 23}, "its_clusters_with_outer_waters": [{"hydrogen_bonds_given_to_the_outer_waters": 6, "hydrogen_bonds_taken_from_them": 4, "ωB97M-V_charge_on_them_e": 0.28, "B3LYP-D4_bonds_to_the_centre_Å": {"carboxyl O of C₂H₄NO₂": [2.01, 2.016], "amine N of C₂H₄NO₂": [2.12, 2.12], "H₂O": [2.056, 2.07]}, "ωB97M-V_chemical_potential_less_that_with_no_outer_waters_kJ_per_mol": -41.1}]}, {"species": "C₂H₄NO₂⁻", "spin": "singlet", "most_positive_proton": {"on": "N", "ωB97M-V_charge_e": 0.298, "B3LYP-D4_bond_length_Å": 1.021}, "ωB97M-V_most_negative_donor's_charge_e": -0.8, "ωB97M-V_levels_eV": {"highest filled": -9.152, "lowest empty": 1.204}, "ωB97M-V_dipole_D": 8.14, "ωB97M-V_SMD_solvation_energy_kJ_per_mol": -314.9, "B3LYP-D4_zero_point_energy_kJ_per_mol": 174.2, "symmetry_number": 1, "searched": {"relaxations by the learned potential": 132, "constitutions ranked by DFT": 1, "forms that DFT began to relax": 1}, "its_clusters_with_outer_waters": [{"hydrogen_bonds_given_to_the_outer_waters": 0, "hydrogen_bonds_taken_from_them": 6, "ωB97M-V_charge_on_them_e": -0.44, "ωB97M-V_chemical_potential_less_that_with_no_outer_waters_kJ_per_mol": -21.5}, {"hydrogen_bonds_given_to_the_outer_waters": 0, "hydrogen_bonds_taken_from_them": 6, "ωB97M-V_charge_on_them_e": -0.46, "ωB97M-V_chemical_potential_less_that_with_no_outer_waters_kJ_per_mol": -17.7}, {"hydrogen_bonds_given_to_the_outer_waters": 0, "hydrogen_bonds_taken_from_them": 5, "ωB97M-V_charge_on_them_e": -0.42, "ωB97M-V_chemical_potential_less_that_with_no_outer_waters_kJ_per_mol": -10.9}]}, {"species": "[Ru(C₂H₄NO₂)₃]", "spin": "doublet", "spins_tried": ["doublet"], "ωB97M-V_⟨S²⟩": 0.753, "coordination_number": 6, "shape": "octahedral", "opposite_each_other": ["amine N of C₂H₄NO₂ and amine N of C₂H₄NO₂", "amine N of C₂H₄NO₂ and carboxyl O of C₂H₄NO₂", "carboxyl O of C₂H₄NO₂ and carboxyl O of C₂H₄NO₂"], "bonds_to_the_centre": [{"donor": "carboxyl O of C₂H₄NO₂", "B3LYP-D4_lengths_Å": [2.008, 2.023, 2.052], "ωB97M-V_bond_orders": [0.46, 0.43, 0.4]}, {"donor": "amine N of C₂H₄NO₂", "B3LYP-D4_lengths_Å": [2.111, 2.113, 2.115], "ωB97M-V_bond_orders": [0.41, 0.38, 0.38]}], "ωB97M-V_charges_e": {"Ru": 1.22, "C₂H₄NO₂, on average": -0.41}, "ωB97M-V_spin_on_the_centre": 0.92, "most_positive_proton": {"on": "N", "ωB97M-V_charge_e": 0.351, "B3LYP-D4_bond_length_Å": 1.024}, "ωB97M-V_levels_eV": {"highest filled": -8.928, "lowest empty": -0.671}, "ωB97M-V_dipole_D": 13.33, "ωB97M-V_SMD_solvation_energy_kJ_per_mol": -229.9, "B3LYP-D4_zero_point_energy_kJ_per_mol": 562.5, "symmetry_number": 0.5, "searched": {"relaxations by the learned potential": 288, "constitutions ranked by DFT": 30, "forms that DFT began to relax": 9}, "B3LYP-D4_harmonic_wavenumbers_cm⁻¹": "31 46 57 65 79 93 138 148 157 162 200 203 244 310 322 353 380 395 459 473 485 519 523 534 586 590 598 674 690 717 743 762 774 916 918 923 944 954 961 1053 1057 1061 1136 1142 1151 1166 1176 1177 1314 1320 1321 1328 1331 1349 1364 1374 1386 1415 1419 1426 1587 1589 1596 1654 1665 1677 3079 3080 3080 3142 3144 3146 3463 3469 3475 3526 3534 3535", "B3LYP-D4_atoms_Å": "Ru 0.000 0.000 0.000; N -1.490 1.363 -0.622; C -2.088 1.971 0.589; C -1.155 1.897 1.793; O -0.196 1.016 1.739; O -1.348 2.610 2.779; H -1.071 2.094 -1.203; H -2.223 0.934 -1.193; H -2.991 1.404 0.863; H -2.386 3.014 0.418; N 1.366 -1.362 0.868; C 0.593 -2.360 1.645; C -0.872 -2.417 1.226; O -1.586 -3.357 1.574; O -1.328 -1.409 0.532; H 1.943 -1.839 0.169; H 2.026 -0.879 1.483; H 1.032 -3.364 1.568; H 0.599 -2.073 2.708; N 0.327 -0.852 -1.903; C 0.908 0.169 -2.808; C 1.696 1.210 -2.018; O 1.410 1.282 -0.758; O 2.516 1.943 -2.580; H -0.556 -1.197 -2.291; H 0.948 -1.665 -1.858; H 1.544 -0.289 -3.578; H 0.090 0.703 -3.314", "its_clusters_with_outer_waters": [{"hydrogen_bonds_given_to_the_outer_waters": 4, "hydrogen_bonds_taken_from_them": 6, "ωB97M-V_charge_on_them_e": -0.19, "B3LYP-D4_bonds_to_the_centre_Å": {"carboxyl O of C₂H₄NO₂": [2.004, 2.037, 2.058], "amine N of C₂H₄NO₂": [2.102, 2.114, 2.117]}, "ωB97M-V_chemical_potential_less_that_with_no_outer_waters_kJ_per_mol": -19.1}], "the_first_cluster's_B3LYP-D4_atoms_Å": "Ru 0.000 0.000 0.000; N -0.709 1.920 -0.531; C -1.424 2.468 0.639; C -0.853 1.925 1.940; O -0.261 0.768 1.868; O -0.992 2.530 3.008; H 0.075 2.555 -0.745; H -1.328 1.920 -1.343; H -2.477 2.146 0.606; H -1.407 3.566 0.654; N 0.506 -1.914 0.750; C -0.745 -2.596 1.145; C -1.967 -2.016 0.445; O -3.032 -2.625 0.405; O -1.829 -0.815 -0.067; H 1.004 -2.466 0.040; H 1.132 -1.848 1.555; H -0.701 -3.677 0.954; H -0.913 -2.454 2.223; N 0.478 -0.632 -1.947; C 1.542 0.229 -2.499; C 2.419 0.767 -1.385; O 1.921 0.709 -0.199; O 3.533 1.265 -1.627; H -0.361 -0.582 -2.536; H 0.809 -1.605 -1.945; H 2.154 -0.301 -3.241; H 1.090 1.101 -2.993; O 0.193 6.114 0.801; H -0.389 6.646 0.239; H -0.380 5.815 1.552; O -1.380 5.254 2.882; H -1.278 4.275 2.965; H -1.095 5.611 3.737; O -1.230 2.137 -4.221; H -0.468 2.605 -3.811; H -1.515 1.448 -3.591; O -2.416 0.024 -2.677; H -3.174 -0.369 -3.133; H -2.461 -0.305 -1.755; O 3.501 2.692 -4.019; H 3.510 2.082 -4.772; H 3.613 2.117 -3.228; O 1.311 -0.648 3.616; H 0.684 -0.054 3.144; H 1.420 -0.263 4.498; O 1.290 4.043 -0.652; H 2.205 3.888 -0.326; H 0.919 4.788 -0.123; O 3.465 -0.294 1.874; H 2.989 0.197 1.172; H 2.771 -0.462 2.552; O 3.876 3.369 0.141; H 3.900 2.587 -0.459; H 4.554 3.971 -0.203; O 2.159 -3.022 -1.471; H 2.932 -2.821 -0.885; H 2.159 -3.984 -1.581; O 0.934 3.673 -3.363; H 1.052 3.849 -2.400; H 1.804 3.323 -3.655; O 4.204 -2.336 0.212; H 3.929 -1.654 0.877; H 4.546 -3.077 0.734"}], "run_times": ["a search by a learned potential (OrbMol-v2, with a cheap continuum), with single points by B3LYP-D4 in C-PCM water in PySCF, 2 runs (31 atoms): 661 to 921 s each on 16 vCPUs (AMD EPYC).", "relaxation of the likeliest forms by B3LYP-D4 in C-PCM water, in PySCF, 5 runs (28 to 31 atoms): 296 to 2,894 s each on 16 vCPUs (AMD EPYC, Intel Xeon).", "a search by a learned potential (OrbMol-v2, with a cheap continuum), with single points and forces by B3LYP-D4 in C-PCM water in PySCF, 3 runs (31 to 37 atoms): 1,416 to 3,627 s each on 16 vCPUs (AMD EPYC).", "a search by a learned potential (OrbMol-v2, with a cheap continuum), with single points by B3LYP-D4 in C-PCM water in PySCF, 2 runs (3 to 9 atoms): 18 to 51 s each on 8 vCPUs (AMD EPYC).", "relaxation of the likeliest forms by B3LYP-D4 in C-PCM water, in PySCF, 2 runs (3 to 9 atoms): 17 to 30 s each on 4 vCPUs (AMD EPYC).", "vibrations by B3LYP-D4 in C-PCM water, in PySCF, 2 runs (3 to 9 atoms): 5 to 64 s each on 4 vCPUs (AMD EPYC, Intel Xeon).", "def2-TZVPD single points in PySCF, in four functionals in SMD water, and in ωB97M-V also in C-PCM and a vacuum, 6 runs (3 to 25 atoms): 11 to 2,075 s each on 4 vCPUs (AMD EPYC).", "def2-TZVPD single points in PySCF, in four functionals in SMD water, and in ωB97M-V also in C-PCM and a vacuum, 10 runs (28 to 31 atoms): 958 to 3,068 s each on 8 vCPUs (AMD EPYC, Intel Xeon).", "vibrations by B3LYP-D4 in C-PCM water, in PySCF (25 atoms): 1,027 s on 16 vCPUs (AMD EPYC).", "a search of outer waters by a learned potential (OrbMol-v2, with a cheap continuum), 5 runs (45 to 64 atoms): 724 to 1,964 s each on 32 vCPUs (AMD EPYC).", "relaxation with outer waters by B3LYP-D4 in C-PCM water, in PySCF, 2 runs (61 to 64 atoms): 1,666 to 3,056 s each on 32 vCPUs (AMD EPYC, Intel Xeon).", "vibrations with outer waters by B3LYP-D4 in C-PCM water, in PySCF, 14 runs (45 to 64 atoms): 1,414 to 5,527 s each on 32 vCPUs (AMD EPYC, Intel Xeon).", "def2-TZVPD single points in PySCF, in three functionals in SMD water, 2 runs (61 to 64 atoms): 1,464 to 2,728 s each on 32 vCPUs (AMD EPYC).", "relaxation with outer waters by B3LYP-D4 in C-PCM water, in PySCF, 3 runs (45 atoms): 525 to 1,038 s each on 16 vCPUs (AMD EPYC).", "def2-TZVPD single points in PySCF, in three functionals in SMD water, 3 runs (45 atoms): 602 to 894 s each on 16 vCPUs (AMD EPYC).", "vibrations by B3LYP-D4 in C-PCM water, in PySCF (28 atoms): 1,275 s on 32 vCPUs (AMD EPYC)."]}